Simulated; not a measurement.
{"material": "amorphous SiO₂/largely crystalline HfO₂ with an oxide layer of 50% Ac and 50% Ce, at 3.6×10¹⁴ cations/cm²", "family": "thinner and thicker dipole layers between amorphous silica and largely crystalline hafnia", "design": {"dopant": "Ce", "codopant": "Ac", "share": 50, "cations": 4}, "added_cations_1e14_per_cm2": {"Ac": 1.81, "Ce": 1.81}, "method": "Learned potentials made this structure. NEP89 quenched the two films, and PET-MAD relaxed them, and then, with every mass set to 25 u, melted the middle of the stack at 5000 K, held it at 3200 K for 4.5 ps, cooled it to 1400 K in 9 ps and then to 100 K, and relaxed it. r²SCAN at 500 eV (PAW, Γ point, dipole correction) then relaxed it for up to 12 steps, towards 0.12 eV/Å. Atoms tagged 0 stayed where the potentials put them, and those tagged 2 moved as one body. The undoped stacks' and crystalline oxides' values were calculated beforehand in the DFT code, with the same PAW files. A threshold shift is the vacuum step of a blank, which is the same stack with a layer of HfO₂, less this stack's. The blank's layer has as many cations as this one. What HSE06 adds to the blank is taken from a blank with eight. No cell was tested for whether bonds still join the silica to the hafnia.", "check_against_measurements": "At this dose the method failed its check. With La, Al and Y, mean shifts from the blank were 0.165 V off, where predicting no shift gives 0.166, though the three came out in the measured order. From the stack with no layer, which wasn't the check's zero, they were 0.05 V off. The measured values were interpolated or scaled from other doses, and the other elements and quantities are unchecked at this one. No measured shift was compared for Ac. No measured shift was compared for Ce.", "limits": "There is no silicon channel, gate metal or fixed charge, and the layer was put at the interface by hand. The potentials have no explicit long-range electrostatics. PET-MAD's energies favour large dipoles more than r²SCAN's do, so it probably exaggerates differences between layers. The slab's free faces can set its gap. The melt's height is fixed by an assumed volume for each oxide, which the added thickness mostly repeats.", "note": "This is one small glass. Its step scatters from glass to glass by 0.6 to 1.2 V, depending on the layer, so only the mean of many is a prediction. A state's shares are as the DFT code divides it among the atoms, and another division would give other shares.", "zero_of_the_shifts": "The blank only adds HfO₂ to HfO₂, which should shift nothing, yet its vacuum step lies 0.21 ± 0.05 V from that of the stack with no layer, for an unknown cause. So the zero of these shifts is unsure by about that much, and those from the blank were mostly more negative than the measured ones.", "threshold_shift_of_all_cells_V": {"mean": -0.385, "standard_error": 0.079, "cells": 124, "mean_from_the_stack_with_no_layer": -0.179}, "r2SCAN": {"vacuum_step_hafnia_less_silica_eV": -0.015, "slab_gap_eV": 0.915, "highest_filled_state_shares": {"O": 0.95, "Si": 0.0, "Hf": 0.05, "Ac": 0.0, "Ce": 0.0}, "lowest_empty_state_shares": {"O": 0.04, "Si": 0.0, "Hf": 0.0, "Ac": 0.0, "Ce": 0.96}, "threshold_shift_V": -0.902, "largest_force_left_eV_per_angstrom": 0.116, "dopants": {"Ac": {"effective_coordination_number": 5.35, "oxygen_bond_angstrom": 2.528, "share_of_its_oxygens_on_Si": 0.58, "share_of_its_oxygens_on_Hf": 0.5}, "Ce": {"effective_coordination_number": 5.9, "oxygen_bond_angstrom": 2.311, "share_of_its_oxygens_on_Si": 0.38, "share_of_its_oxygens_on_Hf": 0.62}}, "Si_O_Si_bridges": 43, "oxygens_on_one_Si": 10, "O_O_bonds": 0}, "structure_from_the_learned_potentials": {"cell_angstrom": [10.5, 10.5, 28.0], "elements": "O Si O O O O O O Si Si O O O Si O O O Si O O Si O O O Si Si O Si Si Si Si O O O O O O Si Si O Si O Si O O O O O Si Si O O O Si O O O Si O O Si O Si O O Si Si O O O O O Hf O O O Hf O O O O O O O O O Hf O Hf O O O O O O O Hf O O O O O Hf O Hf O O O Hf O Hf Hf Hf O O O Hf O Hf Hf O O O Hf Hf O Hf O Hf O O Hf O O O Hf O Hf Hf Hf O Hf O O O O O O O Ac O O Ac Ce Ce", "tags": "11000011000111110101000110110001100010001001010111000100100101010110100021211122221122221212212211122111121222221212111121122122212211111212211111111111111", "positions_angstrom": [[8.702, 3.4, 12.021], [0.716, 1.224, 9.453], [7.84, 9.416, 5.804], [8.157, 5.403, 7.593], [1.144, 0.239, 6.051], [3.814, 4.537, 5.791], [7.723, 9.28, 10.216], [6.737, 1.042, 9.857], [5.002, 1.686, 6.326], [2.759, 5.348, 6.754], [5.724, 2.92, 5.581], [5.375, 7.454, 12.003], [5.226, 9.587, 10.611], [3.37, 2.34, 13.884], [6.461, 4.969, 12.213], [7.49, 6.738, 10.501], [7.448, 3.324, 9.102], [7.676, 4.212, 13.02], [1.737, 1.59, 8.173], [1.474, 10.427, 13.442], [8.158, 5.497, 5.966], [0.932, 2.723, 5.853], [3.029, 6.828, 6.172], [9.474, 4.798, 9.973], [8.48, 8.009, 10.846], [9.995, 9.21, 8.856], [9.943, 8.259, 10.184], [10.028, 3.778, 11.14], [6.322, 9.556, 6.37], [4.019, 7.942, 6.788], [8.679, 4.283, 8.644], [5.05, 5.679, 10.207], [8.611, 5.441, 13.6], [1.177, 5.092, 6.653], [6.14, 9.698, 7.988], [0.122, 8.522, 5.808], [4.51, 1.542, 14.586], [4.744, 5.787, 8.65], [5.435, 4.437, 6.035], [9.903, 0.354, 8.906], [6.158, 6.263, 11.298], [5.652, 0.36, 5.71], [0.051, 3.935, 6.431], [3.121, 10.096, 16.131], [9.838, 3.474, 7.825], [4.931, 3.011, 10.144], [8.956, 8.503, 7.844], [1.537, 0.406, 10.614], [2.271, 0.158, 12.074], [6.106, 2.394, 9.256], [4.578, 7.365, 8.225], [5.369, 8.294, 5.956], [9.338, 4.465, 5.477], [9.007, 7.059, 13.769], [8.583, 6.984, 5.566], [2.973, 9.179, 6.698], [0.255, 2.563, 10.269], [1.333, 9.26, 6.655], [5.412, 1.902, 7.872], [5.193, 9.546, 13.52], [9.041, 8.372, 6.222], [0.03, 6.838, 14.223], [1.845, 1.586, 6.553], [8.735, 7.901, 12.421], [5.596, 4.886, 7.597], [4.774, 8.989, 12.085], [6.41, 9.997, 9.602], [3.397, 1.702, 6.144], [3.169, 9.309, 11.922], [3.217, 5.222, 8.337], [0.969, 8.95, 8.211], [6.674, 5.241, 5.336], [6.415, 7.711, 22.237], [5.173, 0.919, 17.133], [10.371, 5.972, 22.611], [9.26, 2.427, 19.006], [7.717, 2.266, 15.867], [1.494, 1.122, 17.758], [2.313, 9.469, 22.658], [5.118, 9.46, 22.607], [2.632, 4.213, 20.834], [10.412, 4.224, 20.647], [1.184, 6.993, 17.634], [7.135, 0.387, 15.36], [2.314, 5.963, 22.652], [7.888, 0.714, 20.846], [6.414, 0.712, 22.234], [7.56, 9.465, 22.664], [9.71, 4.247, 18.355], [10.418, 0.715, 20.65], [6.207, 6.023, 18.046], [10.364, 2.476, 22.601], [2.638, 0.714, 20.843], [6.821, 3.28, 17.363], [5.168, 7.705, 20.649], [7.89, 7.718, 20.853], [3.529, 0.66, 18.065], [6.093, 5.729, 15.135], [3.463, 6.844, 13.827], [5.161, 4.21, 20.641], [2.308, 2.468, 22.653], [3.81, 3.883, 13.459], [8.511, 9.48, 16.103], [0.986, 4.065, 17.691], [5.124, 10.289, 15.464], [10.42, 7.73, 20.658], [7.188, 3.242, 14.182], [7.884, 4.22, 20.841], [3.752, 5.962, 21.124], [7.555, 2.465, 22.652], [9.002, 5.968, 21.137], [1.164, 4.217, 22.231], [2.435, 5.434, 17.541], [5.167, 0.707, 20.646], [8.482, 7.796, 17.317], [5.117, 5.956, 22.603], [4.865, 7.673, 18.132], [9.201, 9.548, 19.133], [10.104, 7.825, 18.48], [7.44, 6.242, 16.46], [5.113, 2.463, 22.6], [9.718, 2.621, 15.133], [3.845, 9.341, 18.911], [1.17, 7.718, 22.241], [1.164, 0.717, 22.235], [9.24, 6.027, 19.055], [3.753, 9.464, 21.129], [7.56, 5.961, 22.662], [8.998, 2.469, 21.127], [3.803, 5.849, 18.996], [10.37, 9.476, 22.622], [3.748, 2.464, 21.123], [4.061, 4.309, 16.783], [8.955, 4.876, 16.531], [5.902, 8.646, 16.727], [4.184, 5.437, 14.905], [0.708, 4.311, 12.104], [6.41, 4.212, 22.229], [10.22, 0.668, 18.522], [9.006, 9.468, 21.141], [2.638, 7.716, 20.846], [5.25, 4.029, 18.36], [1.926, 2.52, 14.621], [3.718, 6.964, 16.623], [2.003, 5.344, 15.471], [8.064, 7.684, 14.916], [3.952, 2.529, 18.968], [3.039, 1.66, 12.337], [9.018, 0.933, 16.895], [3.093, 3.903, 11.123], [0.056, 9.429, 17.085], [9.791, 9.884, 14.698], [1.965, 8.068, 15.105], [0.284, 4.424, 14.688], [0.697, 0.772, 15.404]]}, "structure_after_r2SCAN": {"cell_angstrom": [10.5, 10.5, 28.0], "elements": "O Si O O O O O O Si Si O O O Si O O O Si O O Si O O O Si Si O Si Si Si Si O O O O O O Si Si O Si O Si O O O O O Si Si O O O Si O O O Si O O Si O Si O O Si Si O O O O O Hf O O O Hf O O O O O O O O O Hf O Hf O O O O O O O Hf O O O O O Hf O Hf O O O Hf O Hf Hf Hf O O O Hf O Hf Hf O O O Hf Hf O Hf O Hf O O Hf O O O Hf O Hf Hf Hf O Hf O O O O O O O Ac O O Ac Ce Ce", "tags": "11000011000111110101000110110001100010001001010111000100100101010110100021211122221122221212212211122111121222221212111121122122212211111212211111111111111", "positions_angstrom": [[8.658, 3.254, 11.892], [0.718, 1.206, 9.434], [7.84, 9.416, 5.804], [8.157, 5.403, 7.593], [1.144, 0.239, 6.051], [3.814, 4.537, 5.791], [7.716, 9.25, 10.198], [6.754, 1.038, 9.847], [5.002, 1.686, 6.326], [2.759, 5.348, 6.754], [5.724, 2.92, 5.581], [5.497, 7.464, 11.915], [5.199, 9.596, 10.552], [3.302, 2.225, 13.766], [6.482, 4.91, 12.069], [7.466, 6.683, 10.305], [7.448, 3.324, 9.102], [7.626, 4.074, 12.878], [1.737, 1.59, 8.173], [1.423, 10.268, 13.288], [8.158, 5.497, 5.966], [0.932, 2.723, 5.853], [3.029, 6.828, 6.172], [9.486, 4.787, 9.968], [8.456, 7.931, 10.743], [9.995, 9.21, 8.856], [9.94, 8.225, 10.148], [10.006, 3.724, 11.116], [6.322, 9.556, 6.37], [4.019, 7.942, 6.788], [8.679, 4.283, 8.644], [5.0, 5.674, 10.2], [8.585, 5.263, 13.491], [1.177, 5.092, 6.653], [6.14, 9.698, 7.988], [0.122, 8.522, 5.808], [4.439, 1.476, 14.522], [4.744, 5.787, 8.65], [5.435, 4.437, 6.035], [9.903, 0.354, 8.906], [6.185, 6.228, 11.205], [5.652, 0.36, 5.71], [0.051, 3.935, 6.431], [2.987, 10.019, 15.951], [9.838, 3.474, 7.825], [4.93, 3.018, 10.124], [8.956, 8.503, 7.844], [1.504, 0.302, 10.526], [2.264, 0.043, 11.956], [6.106, 2.39, 9.261], [4.578, 7.365, 8.225], [5.369, 8.294, 5.956], [9.338, 4.465, 5.477], [8.916, 6.888, 13.661], [8.583, 6.984, 5.566], [2.973, 9.179, 6.698], [0.311, 2.556, 10.249], [1.333, 9.26, 6.655], [5.412, 1.902, 7.872], [5.042, 9.47, 13.439], [9.041, 8.372, 6.222], [-0.079, 6.71, 14.172], [1.845, 1.586, 6.553], [8.693, 7.704, 12.299], [5.596, 4.886, 7.597], [4.737, 8.921, 11.982], [6.416, 9.998, 9.592], [3.397, 1.702, 6.144], [3.12, 9.166, 11.763], [3.217, 5.222, 8.337], [0.969, 8.95, 8.211], [6.674, 5.241, 5.336], [6.244, 7.603, 21.961], [5.069, 0.784, 17.04], [10.201, 5.864, 22.335], [9.12, 2.323, 18.73], [7.596, 2.148, 15.672], [1.321, 1.026, 17.511], [2.142, 9.36, 22.382], [4.947, 9.352, 22.331], [2.461, 4.105, 20.558], [10.242, 4.116, 20.371], [1.08, 6.886, 17.374], [7.002, 0.281, 15.165], [2.143, 5.854, 22.376], [7.717, 0.606, 20.57], [6.243, 0.603, 21.958], [7.389, 9.356, 22.388], [9.649, 4.128, 18.142], [10.248, 0.607, 20.374], [6.072, 5.91, 17.844], [10.193, 2.367, 22.325], [2.467, 0.605, 20.567], [6.68, 3.192, 17.131], [4.998, 7.597, 20.373], [7.72, 7.61, 20.577], [3.364, 0.557, 17.869], [6.057, 5.609, 14.917], [3.43, 6.654, 13.484], [4.99, 4.102, 20.365], [2.137, 2.359, 22.377], [3.755, 3.752, 13.341], [8.359, 9.358, 15.882], [0.86, 3.975, 17.284], [5.01, 10.193, 15.37], [10.25, 7.621, 20.382], [7.068, 3.092, 13.986], [7.714, 4.111, 20.565], [3.581, 5.854, 20.848], [7.384, 2.356, 22.376], [8.832, 5.86, 20.861], [0.993, 4.108, 21.954], [2.335, 5.348, 17.257], [4.996, 0.599, 20.37], [8.391, 7.653, 17.07], [4.946, 5.848, 22.327], [4.748, 7.568, 17.933], [9.032, 9.42, 18.85], [9.996, 7.709, 18.222], [7.345, 6.076, 16.305], [4.942, 2.355, 22.324], [9.614, 2.475, 14.906], [3.666, 9.214, 18.668], [0.999, 7.61, 21.965], [0.994, 0.609, 21.959], [9.107, 5.91, 18.778], [3.583, 9.356, 20.853], [7.389, 5.853, 22.386], [8.827, 2.36, 20.851], [3.652, 5.756, 18.731], [10.199, 9.368, 22.346], [3.578, 2.356, 20.847], [3.959, 4.209, 16.536], [8.846, 4.688, 16.317], [5.822, 8.558, 16.574], [4.152, 5.347, 14.696], [0.631, 4.263, 12.13], [6.239, 4.104, 21.953], [10.06, 0.545, 18.279], [8.836, 9.36, 20.865], [2.468, 7.608, 20.57], [5.108, 3.918, 18.131], [1.833, 2.391, 14.469], [3.648, 6.858, 16.344], [1.959, 5.264, 15.195], [7.916, 7.537, 14.73], [3.758, 2.451, 18.71], [3.013, 1.528, 12.232], [8.889, 0.812, 16.655], [3.028, 3.91, 11.055], [-0.065, 9.33, 16.841], [9.631, 9.782, 14.465], [1.938, 7.957, 14.778], [0.216, 4.282, 14.615], [0.576, 0.621, 15.21]]}, "run_times": ["melt and quench of 2 cells with the learned potential PET-MAD, 64 runs (155 atoms): 1,849 to 4,348 s each on 4 vCPUs (AMD EPYC, Intel Xeon).", "r²SCAN relaxation, 128 runs (155 atoms): 403 to 8,822 s each on 16 vCPUs (AMD EPYC, Intel Xeon).", "HSE06 single point, 4 runs (155 atoms): 722 to 1,228 s each on 16 vCPUs (AMD EPYC, Intel Xeon)."]}